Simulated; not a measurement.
{"material": "amorphous In₅₈Sn₄₂ oxide", "nominal_atomic_percent": {"In": 21.4, "O": 63.1, "Sn": 15.5}, "how_its_cells_were_made": "The learned potential PET-MAD-S 1.6 cooled 6 melts of about 102 atoms (starting temperature 3400 to 4100 K) at 78 to 230 K/ps, with its pressure corrected to DFT's, to 45% of their starting temperature, and then to 300 K in a few ps. VASP, in r²SCAN+rVV10 without spin, then relaxed each glass's atoms and volume at 0 K. Springs kept the hot anions from pairing. So fast a quench leaves more disorder than a real glass has, and the composition may really crystallise or unmix.", "cells": 6, "density": {"method": "The volume that VASP's r²SCAN+rVV10 gave after the learned potential's quench.", "known_error": "It was 4% from the measured density (root mean square) in 45 oxide glasses and dense films.", "g_per_cm3": 6.77}, "thermal_conductivity": {"method": "Calculated by the harmonic theory of Allen and Feldman, in r²SCAN+rVV10 without spin, by our plane-wave PAW DFT code. That relaxed each cell's atoms again at its volume, to 0.003 eV/Å, and found its force constants by perturbation theory, at 500 eV and Γ. They were interpolated to 4×4×4 wavevectors, with the long-ranged forces of the Born charges. A mode's diffusivity sums its couplings to the others by the heat flux, and we gave that sum's delta function a Gaussian's standard deviation of 0.99 to 1 meV, which is four spacings of the lower half of the modes. The modes have Bose–Einstein statistics, and the structure is frozen at every temperature. Anharmonicity, the long free paths of sound waves, any electrons' heat and a film's interfaces are left out.", "known_error": "It usually reads low, and it failed its check on films. For about 55 bulk oxide glasses at room temperature, it gave a median 0.8 of the measured value, and 0.65 to 1.1 for eight in ten. About a quarter of those were measured as diffusivities, which we multiplied by our own heat capacities. For 19 oxide and nitride films the median was 0.8 too, but that range was 0.5 to 1.6, and it predicted the changes between one laboratory's films no better than assuming none. In–Zn and In–Ga–Zn oxides read 0.45 to 0.75, and no oxide of Hf or Zr could be checked. Other temperatures are nearly unchecked, and the cold values can be much lower still, as Si₃N₄'s was at 100 K.", "numerical_tests": "In tests on three to fourteen oxide cells each, other k-points, a higher cutoff or HSE06 moved the value at 300 K by under 2%. Twice the atoms moved Al₂O₃'s by 2%, and SiO₂'s by −1 ± 8%. VASP's force constants, with our own sum, agreed within 3% in two cells.", "at_300_k_w_per_m_k": 0.793, "its_standard_error_over_the_cells": 0.008, "by_cell_at_300_k_w_per_m_k": {"1": 0.816, "2": 0.76, "3": 0.785, "4": 0.788, "5": 0.814, "6": 0.795}, "thermal_diffusivity_at_300_k_mm2_per_s": 0.321, "by_temperature_w_per_m_k": {"100 K": 0.436, "150 K": 0.577, "200 K": 0.676, "250 K": 0.745, "300 K": 0.793, "400 K": 0.851, "500 K": 0.882, "600 K": 0.901}}, "minimum_thermal_conductivity": {"method": "Cahill and Pohl's formula, for comparison, with the speeds of sound from Voigt's averages of VASP's r²SCAN+rVV10 elastic constants. For those a learned potential proposed how the ions follow a strain.", "known_error": "For about 75 oxides and nitrides, the value at 300 K was a median 1.0 times the measured one, and 0.7 to 1.6 for eight in ten. Such cells' Young's moduli average about a fifth under the measured ones, so the speeds are probably a tenth low.", "longitudinal_and_transverse_speeds_km_per_s": [5.07, 2.54], "at_300_k_w_per_m_k": 0.91, "at_high_temperature_w_per_m_k": 1.0}, "thermodynamics": {"method": "Our harmonic sums over the same r²SCAN+rVV10 modes of our DFT code, at constant volume.", "known_error": "They weren't checked against measurements. They leave out anharmonicity, expansion, the glass transition and the configurational entropy.", "heat_capacity_j_per_g_k": {"100 K": 0.16, "150 K": 0.234, "200 K": 0.292, "250 K": 0.334, "300 K": 0.365, "400 K": 0.403, "500 K": 0.424, "600 K": 0.437}, "vibrational_entropy_at_300_k_j_per_k_and_mole_of_atoms": 21.2, "zero_point_energy_mev_per_atom": 64.0}, "vibrations": {"method": "Our sums over the same harmonic r²SCAN+rVV10 modes and Allen–Feldman diffusivities of our DFT code, with the cells pooled. A participation ratio is 1 where all atoms share a mode's energy equally.", "known_error": "They weren't checked against measurements. In four cells of various glasses, VASP's wavenumbers agreed within about 5 cm⁻¹ (root mean square). So small a cell describes the lowest band poorly, and overstates a localised mode's participation ratio.", "columns": ["per cent of the modes", "their mean diffusivity in mm²/s", "per cent of the conductivity at 300 K", "their mean participation ratio at Γ", "per cent of the infrared intensity at Γ, by the Born charges of every cell"], "by_wavenumber_per_cm": {"0 to 50": [1.8, 0.816, 6.0, 0.17, 0.3], "50 to 100": [8.8, 0.482, 16.8, 0.26, 1.2], "100 to 150": [11.2, 0.427, 18.6, 0.31, 2.2], "150 to 200": [9.8, 0.381, 14.1, 0.37, 4.5], "200 to 250": [9.0, 0.283, 9.3, 0.38, 6.4], "250 to 300": [7.6, 0.227, 6.0, 0.35, 9.3], "300 to 350": [6.3, 0.205, 4.3, 0.29, 9.5], "350 to 400": [5.8, 0.235, 4.2, 0.26, 11.3], "400 to 450": [6.3, 0.269, 4.9, 0.27, 15.3], "450 to 500": [6.8, 0.283, 5.1, 0.29, 13.3], "500 to 550": [6.4, 0.257, 4.0, 0.27, 8.4], "550 to 600": [6.1, 0.226, 3.0, 0.24, 6.9], "600 to 650": [5.5, 0.204, 2.2, 0.2, 5.2], "650 to 700": [4.4, 0.139, 1.1, 0.15, 3.3], "700 to 750": [2.8, 0.067, 0.3, 0.07, 2.0], "750 to 800": [1.2, 0.024, 0.0, 0.03, 0.8]}}, "dielectric_response": {"method": "Perturbation theory in r²SCAN+rVV10 by our DFT code, on a shifted 2×2×2 mesh, with the ions' part from the harmonic modes at Γ. One soft mode can dominate that part in a cell, so these are medians over every cell.", "known_error": "These weren't themselves checked against measurements. In 356 oxide cells both constants were a median 2% above those of a method in VASP, whose static constant erred by about 25% against measured oxides. That one was 1.6 to 1.8 times too high for five of nine films with much La or Zr, and only 0.4 to 0.6 of the four highest measured constants, those of Nb₂O₅, SrTa₂O₆, LaLuO₃ and a bismuth borate.", "electronic_dielectric_constant": 4.45, "static_dielectric_constant": 16.1, "mean_born_charges_e": {"In": 3.32, "O": -2.12, "Sn": 4.03}}, "notes_on_the_results": {"remarks": ["1 of the 6 melts showed Bragg peaks at first, and ended amorphous only when cooled again, faster."]}, "run_times": ["r²SCAN+rVV10 relaxation, perturbation theory with a field and Allen–Feldman sums in our DFT code, 6 runs (100 to 103 atoms): 682 to 789 s each on 16 vCPUs (AMD EPYC)."]}